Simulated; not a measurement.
{"formula": "Ti2SnTaO8", "space_group": "Cmmm", "property": "band gap and magnetic moments under pressure", "method": {"name": "r²SCAN+U (U = 1.4 eV on Ti), from cells of slightly less and more volume with the shape and atoms relaxed, at 0 K", "program": "dft", "known_error": "In our tests of r²SCAN on nine mostly stiff crystals without moments, the gap's dE/d ln V was on average 1.0 eV from the measured one and its dE/dP 7 meV per GPa, though a soft crystal's error per GPa can be many times that, and those tests say nothing of a magnet's slopes."}, "notes": ["The slopes leave out spin–orbit coupling, which can change them.", "The remaining notes are on the crystal's structure and ground state.", "r²SCAN+U can choose the wrong magnetic order, or give one to a crystal that really has none.", "A U can give moments to a compound with one d electron that really has none, as it does the metal SrVO₃, and VO₂, whose ions really pair."], "caution": "Some of these results are doubtful; see the notes after them.", "values": {"gap_slope_with_pressure_meV_per_GPa": null, "gap_slope_with_log_volume_eV": null, "least_direct_gap_slope_with_log_volume_eV": null, "log_moment_slope_with_log_volume": 0.36, "hydrostatic_bulk_modulus_GPa": 226}, "structure": {"cell": {"a": 6.606, "b": 6.658, "c": 6.165}, "sites": [["Ti", "4k", 0, 0, 0.2489], ["Sn", "2b", 0.5, 0, 0], ["Ta", "2c", 0.5, 0, 0.5], ["O", "4g", 0.1933, 0, 0], ["O", "4h", 0.2, 0, 0.5], ["O", "8n", 0, 0.3004, 0.2602]], "relaxed_in": "r²SCAN+U (U = 1.4 eV on Ti)", "starting_structure": "a calculated one from the Alexandria database"}, "ground_state": {"method": "r²SCAN+U", "program": "dft", "energy_above_hull_meV_per_atom": 66, "band_gap_eV": 0.62, "band_gap_with_spin_orbit_eV": 0.62, "magnetic_order": "antiferromagnetic"}, "notes_on_the_results": {"notes": ["With 2% less and more volume (steps of 0.02 in ln V), and the shape and atoms relaxed, in the same magnetic order, the pressure changes by +4.74 and −4.31 GPa, which is a bulk modulus of 226 GPa. Each 1% of volume changes a by 0.36%, b by 0.41% and c by 0.23%.", "The r²SCAN+U gap changes by −12 meV when squeezed and by −21 meV when stretched. Those make no single slope. The squeezed side alone gives a dE/d ln V of 0.58 eV and the stretched side −1.07, and neither counts as a result.", "The least direct gap changes by +1 meV when squeezed and by −26 meV when stretched. Those make no single slope. The squeezed side alone gives a dE/d ln V of −0.07 eV and the stretched side −1.29, and neither counts as a result.", "The integral of the spin density's size, which is 0.09 μB per atom, changes by −0.68% when squeezed and by +0.77% when stretched, so d ln m/d ln V is 0.36.", "The remaining notes are on the crystal's structure and ground state.", "In its magnetic order, a distortion shifts atoms by up to 0.07 Å, which is averaged out in the structure that is given."]}, "run_times": {"this_property": ["r²SCAN+U relaxation in a fixed cell, 9 runs (48 atoms, 80 k-points, spin-polarised): from 85 s (2 steps) to 4.8 min (5 steps) on 16 vCPUs, summing to 31 min.", "r²SCAN+U single point with band energies, 3 runs (48 atoms, 80 k-points, spin-polarised): from 61 s to 2.3 min (both of those: bands at 89 k-points) on 16 vCPUs, summing to 5.1 min.", "Together these used 9.7 vCPU-hours."]}}